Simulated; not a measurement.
{"formula": "MgCo2IrC", "space_group": "P4/mmm", "property": "altermagnetism and spin splitting", "method": {"name": "r²SCAN", "program": "dft", "known_error": "Its classing of a given order agreed with a second analysis for all 137 antiferromagnets in our tests, so it is as sure as the calculated order and structure."}, "notes": ["The values leave out spin–orbit coupling.", "The remaining notes are on the crystal's structure and ground state.", "r²SCAN puts the magnetic metals Cr, Fe and Co too low in energy beside many of their compounds, so one that has been made can seem unstable, most of all where that element is among its competing phases.", "r²SCAN can give a metal moments that are too large, or that the real one lacks, and can choose the wrong order."], "structure": {"cell": {"a": 3.854, "c": 3.993}, "sites": [["Mg", "1a", 0, 0, 0], ["Co", "2e", 0, 0.5, 0.5], ["Ir", "1c", 0.5, 0.5, 0], ["C", "1d", 0.5, 0.5, 0.5]], "relaxed_in": "r²SCAN", "starting_structure": "a calculated one from the Alexandria database"}, "values": {"is_altermagnet": false, "largest_spin_moment_within_a_sphere_μB": 1.4, "best_other_order_less_best_altermagnet_meV_per_magnetic_atom": -192}, "ground_state": {"method": "r²SCAN", "program": "dft", "energy_above_hull_meV_per_atom": 107, "magnetic_order": "antiferromagnetic"}, "notes_on_the_results": {"notes": ["In the calculated order, spins are parallel out to 3.85 Å, and opposed in all of the Co–Co pairs at 3.99 Å and in all at 4.83 Å. The real crystal's pattern can be another.", "It isn't an altermagnet, since a translation takes one spin's atoms to the other's, which makes the two spins' bands the same at every k-point. Of the orders that were searched, the best altermagnet lies 192 meV per Co higher. That compares the best order of each sort on the structure and k-points of the search's rougher runs, and so leaves out what each gains by relaxing."]}}